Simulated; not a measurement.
{"formula": "PtBi2", "space_group": "Pa-3", "property": "Bader charges", "method": {"name": "r²SCAN+rVV10, with Bader's analysis of the density", "program": "our DFT code", "known_error": "In our tests on over 100 crystals, our DFT code's and VASP's mean charges of an element differed by 0.01 e in the median, and by about 0.3 e at most, in perchlorates, where our DFT code's match a calculation with all the electrons."}, "notes": ["A Bader charge is not an oxidation state: in a salt it's usually smaller, and in an alloy it also counts how the atoms share the space.", "Our own script averages the atoms' charges, and gives any maximum of the density on a bond between two like atoms of a non-metal or metalloid to those atoms.", "Electrons between the atoms, as in an electride, count as an atom's unless the density has a maximum there.", "The values leave out spin–orbit coupling.", "The remaining notes are on the crystal's structure and ground state.", "A real form can lie above another if it is made at high pressure or temperature. DFT can also misrank two forms, as r²SCAN puts rutile above anatase, and hcp Co above bcc."], "values": {"mean_charges_e": {"Pt": -0.84, "Bi": 0.42}, "mean_basin_volumes_Å3": {"Pt": 24.0, "Bi": 26.1}}, "structure": {"cell": {"a": 6.734}, "sites": [["Pt", "4a", 0, 0, 0], ["Bi", "8c", 0.3709, 0.3709, 0.3709]], "relaxed_in": "r²SCAN+rVV10", "starting_structure": "a measured one from the Crystallography Open Database"}, "ground_state": {"method": "r²SCAN+rVV10", "program": "our DFT code", "energy_above_hull_meV_per_atom": 7, "magnetic_order": "none"}, "notes_on_the_results": {"notes": ["The remaining notes are on the crystal's structure and ground state.", "The crystal lies 7 meV per atom above another structure of this formula, one from the Materials Project in space group Pbca.", "Spin–orbit coupling takes the ground state's density of states at the Fermi level from 0.27 to 0.20 per eV per atom."]}, "run_times": {"this_property": ["Our DFT code, r²SCAN+rVV10 single point with Bader charges (12 atoms, 432 k-points): 12 s on 16 vCPUs (AMD EPYC)."]}}